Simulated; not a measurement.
{"material": "P6₃/m Nb₃S₄(10-10) on Cmcm LaRh(001)", "family": "joints between two conductors", "design": {"substrate": "LaRh", "film": "Nb3S4", "fit": 1}, "method": "One abrupt interface between two stoichiometric slabs in vacuum, at 0 K, with the film strained to the substrate. Indices are on the axes of each space group's standard setting. Each crystal was relaxed beforehand in r²SCAN+rVV10 in VASP. The learned potential PET-MAD ranked its faces and endings, and with D3 chose the arrangement, and but for magnetic metals and some other magnets set the film's thinning and inner displacements and each slab's far face, which DFT holds as they are. r²SCAN+rVV10 in our DFT code (PAW, 480 eV, dipole correction) relaxed up to 6 Å on each side of the interface, and the same atoms of each slab alone, for up to three pairs of endings. The values are those of the pair with the highest work of separation less the cost of its two cuts, which is the potential's less what the bare slabs gain in DFT.", "check_against_measurements": {"summary": "The works were compared with published values for 30 pairs. The 6 pairs of solid elements, whose values rest on estimated surface energies, were 0.27 J/m² off (root mean square), but the 24 of a metal on a carbide, nitride or boride, mostly measured as liquid drops and then raised by 28% (the median by which the solid metals' calculated surface energies exceed their liquids' measured surface tensions), were 1.3 J/m² too high on average, and their differences hardly beat predicting none (1.15 against 1.26 J/m²). The work functions of 41 faces, nearly all of elements, were 0.31 eV off, and 0.11 eV too low on average. Works between other compounds, and the distance, are unchecked. About a fifth of the library was added after this comparison: most of its magnets, ordered alloys and semimetals, every crystal of over 24 atoms, and those with Pr, Nd or a noble gas.", "properties": {"work of separation": {"bar": "missed, with an error in a change of 1.18 J/m², against a bar of 0.45 and 1.44 for predicting no change", "least_change_taken_as_resolved": "1.45 J/m²"}, "contact potential": {"bar": "missed, with an error in a change of 0.41 eV, against a bar of 0.30 and 0.82 for predicting no change", "least_change_taken_as_resolved": "0.45 eV"}}}, "warnings": ["Nothing tests whether the two crystals would react, or whether this interface could be grown. Other faces, endings or oxygen contents can give very different values."], "substrate": {"formula": "LaRh", "space_group": "Cmcm", "lattice_lengths_A": [3.966, 11.513, 4.098], "face": "(001)", "cells_in_the_ending": 1, "outer_planes_before_relaxing": "LaRh, LaRh at 2.0 Å", "bare_work_function_eV": 3.08}, "film": {"formula": "Nb3S4", "space_group": "P6_3/m", "lattice_lengths_A": [9.586, 9.586, 3.385], "face": "(10-10)", "cells_in_the_ending": 1, "outer_planes_before_relaxing": "S, S₂ at 0.4 Å, Nb at 0.7 Å, Nb₂ at 1.8 Å", "note": "The lattice lengths are the unstrained crystal's, and the bare levels the strained film's.", "bare_work_function_eV": 4.99}, "fit": "4 cells of Nb₃S₄(10-10) on 6 of LaRh(001), with [1-21-6] along [100], in 137.0 Å² and 184 atoms; the film is strained by +4.1% and +1.4% in the plane and −2.1% along its normal", "values": {"work_of_separation_J_per_m2": 1.74, "shortest_distance_across_A": 2.34, "contact_potential_eV": 1.91}, "standard_errors": {}, "definitions": {"work_of_separation_J_per_m2": "The energy to part the interface into two relaxed slabs, with the film still strained.", "shortest_distance_across_A": "The shortest distance between an atom of the substrate and one of the film.", "contact_potential_eV": "The film's work function less the substrate's, on the bare faces that join."}, "search": ["the learned potential PET-MAD, with D3's dispersion, relaxed 32 placings of 2 pairs of endings, and has a work of separation of 1.83 J/m² for this one", "LaRh ends, before relaxing and in one cell of its face, in LaRh, LaRh at 2.0 Å", "Nb₃S₄ ends, before relaxing and in one cell of its face, in S, S₂ at 0.4 Å, Nb at 0.7 Å, Nb₂ at 1.8 Å"], "other_endings": ["in the same DFT with Nb₃S₄ ending in Nb, S at 0.5 Å, S at 1.4 Å, Nb at 1.9 Å, which ranks 0.07 J/m² behind: contact potential +0.60 eV and work of separation 1.67 J/m² (its joined cell's furthest atom, of Rh, moved 2.13 Å; less sure, for a rearranged joined cell)"], "bonding": "shortest distance across 2.34 Å (S–Rh, the film's atom first); contacts within 1.17 times their covalent radii and 0.7 Å of both atoms' shortest: S–Rh 5.1 per nm² at 2.34–2.89 Å, S–La 11.0 per nm² at 2.76–3.32 Å, Nb–Rh 2.9 per nm² at 2.85–3.08 Å, Nb–La 1.5 per nm² at 3.34–3.36 Å", "structure": {"cell_A": [[-11.898, 0.0, 0.0], [3.966, -11.513, 0.0], [0.0, 0.0, 40.32]], "symbols": "La Rh La Rh La Rh La Rh La Rh La Rh La Rh La Rh La Rh La Rh La Rh La Rh La Rh La Rh La Rh La Rh La Rh La Rh La Rh La Rh La Rh La Rh La Rh La Rh La Rh La Rh La Rh La Rh La Rh La Rh La Rh La Rh La Rh La Rh La Rh La Rh Nb S S Nb S S S Nb Nb Nb Nb S S S Nb S S Nb S S S Nb Nb Nb Nb S S S Nb S S Nb S S S Nb Nb Nb Nb S S S Nb S S Nb S S S Nb Nb Nb Nb S S S Nb S S Nb S S S Nb Nb Nb Nb S S S Nb S S Nb S S S Nb Nb Nb Nb S S S Nb S S Nb S S S Nb Nb Nb Nb S S S Nb S S Nb S S S Nb Nb Nb Nb S S S", "substrate_atoms": 72, "positions_from_the_learned_potential_A": [[0.02, -10.27, 6.86], [0.0, -6.64, 7.05], [-1.97, -7.44, 8.86], [-1.94, -10.44, 8.93], [0.03, -9.99, 10.91], [0.04, -6.84, 10.94], [-2.01, -7.48, 12.91], [-2.01, -10.48, 12.93], [-0.03, -9.99, 15.18], [-0.01, -7.27, 14.78], [-2.14, -6.98, 16.93], [-2.29, -10.72, 17.17], [-1.96, -4.52, 6.86], [-1.98, -0.89, 7.05], [-3.95, -1.68, 8.86], [-3.92, -4.68, 8.93], [-1.96, -4.23, 10.91], [-1.94, -1.08, 10.94], [-3.96, -1.53, 12.85], [-3.91, -4.75, 12.84], [-2.13, -4.15, 14.86], [-1.96, -1.02, 14.89], [-3.91, -1.63, 16.74], [-4.29, -4.66, 17.12], [-7.91, -10.27, 6.86], [-7.93, -6.64, 7.05], [2.0, -7.44, 8.86], [2.03, -10.44, 8.93], [-7.9, -9.99, 10.91], [-7.89, -6.84, 10.94], [1.97, -7.38, 12.84], [1.99, -10.5, 12.86], [-8.07, -9.94, 14.8], [-8.01, -6.59, 14.92], [2.05, -7.25, 16.99], [2.08, -10.58, 16.99], [-9.89, -4.52, 6.86], [-9.91, -0.89, 7.05], [0.02, -1.68, 8.86], [0.05, -4.68, 8.93], [-9.89, -4.23, 10.91], [-9.88, -1.08, 10.94], [0.05, -1.63, 12.94], [-0.0, -4.91, 13.21], [-9.79, -4.21, 14.86], [-9.83, -1.02, 15.0], [0.15, -1.61, 16.88], [0.0, -5.07, 16.24], [-3.94, -10.27, 6.86], [-3.97, -6.64, 7.05], [-5.93, -7.44, 8.86], [-5.9, -10.44, 8.93], [-3.94, -9.99, 10.91], [-3.93, -6.84, 10.94], [-5.93, -7.42, 12.86], [-5.87, -10.46, 12.95], [-4.0, -10.09, 15.26], [-4.03, -6.8, 14.9], [-6.12, -7.4, 16.64], [-6.87, -10.18, 17.0], [-5.92, -4.52, 6.86], [-5.95, -0.89, 7.05], [-7.92, -1.68, 8.86], [-7.89, -4.68, 8.93], [-5.92, -4.23, 10.91], [-5.91, -1.08, 10.94], [-7.91, -1.53, 12.89], [-7.93, -4.7, 12.82], [-5.86, -4.24, 14.73], [-5.93, -0.97, 14.95], [-7.76, -2.04, 16.86], [-7.13, -4.86, 17.15], [-5.81, -10.23, 33.46], [-7.71, -8.9, 33.23], [-9.76, -0.85, 32.26], [-7.83, -10.94, 31.78], [2.29, -9.63, 30.36], [-6.27, -9.91, 29.95], [-7.19, -0.56, 29.9], [-9.62, -1.0, 29.66], [-9.2, -7.78, 28.77], [3.57, -10.58, 28.49], [-7.89, -0.09, 27.58], [-10.33, -0.54, 27.34], [-7.29, -2.67, 27.3], [-7.91, -8.74, 26.9], [2.2, -7.41, 25.5], [-7.71, -0.25, 25.0], [2.09, -9.45, 24.13], [-7.82, -2.29, 23.62], [-9.63, -0.96, 22.22], [1.72, -7.05, 21.79], [-7.15, -9.19, 21.85], [2.31, -9.64, 21.54], [-5.22, -10.62, 20.63], [-8.25, -1.92, 20.42], [-7.77, -8.85, 19.53], [1.68, -9.23, 19.1], [-7.23, -11.31, 19.12], [-7.89, -0.03, 18.8], [0.14, -1.59, 33.46], [-1.77, -0.27, 33.23], [0.15, -3.73, 32.26], [-1.88, -2.31, 31.78], [-3.66, -0.99, 30.36], [-0.32, -1.27, 29.95], [-9.17, -3.44, 29.9], [0.29, -3.87, 29.66], [0.72, -10.66, 28.77], [-2.38, -1.94, 28.49], [-9.88, -2.97, 27.58], [-0.42, -3.42, 27.34], [-9.27, -5.55, 27.3], [-1.96, -0.11, 26.9], [0.22, -10.28, 25.5], [-9.69, -3.13, 25.0], [-3.86, -0.81, 24.13], [-9.8, -5.17, 23.62], [0.35, -3.87, 22.16], [-0.27, -9.89, 21.81], [-1.16, -0.57, 21.88], [-3.59, -1.02, 21.63], [-11.17, -2.02, 20.58], [1.68, -4.88, 20.34], [-1.83, -0.15, 19.57], [-4.28, -0.63, 19.34], [-1.38, -2.66, 19.08], [-9.81, -2.99, 18.77], [-1.85, -4.47, 33.46], [-3.75, -3.15, 33.23], [-1.83, -6.61, 32.26], [-3.87, -5.18, 31.78], [-5.64, -3.87, 30.36], [-2.3, -4.15, 29.95], [0.75, -6.32, 29.9], [-1.69, -6.75, 29.66], [-5.23, -2.02, 28.77], [-4.36, -4.82, 28.49], [0.04, -5.85, 27.58], [-2.4, -6.29, 27.34], [0.65, -8.43, 27.3], [-3.94, -2.99, 26.9], [-5.73, -1.65, 25.5], [0.22, -6.0, 25.0], [-5.84, -3.69, 24.13], [0.11, -8.04, 23.62], [-1.59, -6.75, 22.1], [-6.22, -1.3, 21.87], [-3.16, -3.48, 21.9], [-5.64, -3.89, 21.59], [-1.21, -4.89, 20.54], [-0.25, -7.71, 20.25], [-3.87, -3.12, 19.62], [-6.3, -3.38, 19.19], [-3.25, -5.55, 19.11], [0.09, -5.72, 18.62], [-3.83, -7.35, 33.46], [-5.73, -6.02, 33.23], [-3.81, -9.49, 32.26], [-5.85, -8.06, 31.78], [-7.63, -6.75, 30.36], [-4.28, -7.03, 29.95], [-1.24, -9.19, 29.9], [-3.67, -9.63, 29.66], [-7.21, -4.9, 28.77], [-6.34, -7.7, 28.49], [-1.95, -8.73, 27.58], [-4.38, -9.17, 27.34], [-1.34, -11.31, 27.3], [-5.92, -5.87, 26.9], [-7.71, -4.53, 25.5], [-1.76, -8.88, 25.0], [-7.82, -6.57, 24.13], [-1.87, -10.92, 23.62], [-3.64, -9.58, 22.22], [-8.23, -4.15, 21.81], [-5.13, -6.34, 21.88], [-7.58, -6.74, 21.56], [-3.17, -7.81, 20.54], [-2.32, -10.68, 20.45], [-5.7, -5.78, 19.57], [-8.14, -6.36, 19.15], [-5.22, -8.41, 19.14], [-1.82, -8.98, 18.78]], "relaxed_positions_A": [[0.02, -10.27, 6.86], [0.0, -6.64, 7.05], [-1.97, -7.44, 8.86], [-1.94, -10.44, 8.93], [0.03, -9.99, 10.91], [0.04, -6.84, 10.94], [-1.98, -7.46, 12.91], [-2.0, -10.51, 12.91], [-0.05, -9.91, 15.09], [0.02, -7.14, 14.86], [-2.12, -7.12, 17.01], [-2.1, -10.47, 17.0], [-1.96, -4.52, 6.86], [-1.98, -0.89, 7.05], [-3.95, -1.68, 8.86], [-3.92, -4.68, 8.93], [-1.96, -4.23, 10.91], [-1.94, -1.08, 10.94], [-3.91, -1.58, 12.9], [-3.91, -4.77, 12.93], [-2.11, -4.18, 15.02], [-1.96, -1.01, 15.01], [-3.92, -1.5, 16.85], [-4.28, -4.85, 17.27], [-7.91, -10.27, 6.86], [-7.93, -6.64, 7.05], [2.0, -7.44, 8.86], [2.03, -10.44, 8.93], [-7.9, -9.99, 10.91], [-7.89, -6.84, 10.94], [1.98, -7.43, 12.9], [2.05, -10.55, 12.93], [-8.04, -9.95, 14.99], [-7.99, -6.64, 15.05], [2.0, -7.3, 17.12], [2.04, -10.58, 17.03], [-9.89, -4.52, 6.86], [-9.91, -0.89, 7.05], [0.02, -1.68, 8.86], [0.05, -4.68, 8.93], [-9.89, -4.23, 10.91], [-9.88, -1.08, 10.94], [0.06, -1.66, 12.99], [0.02, -4.83, 13.28], [-9.74, -4.22, 15.0], [-9.83, -1.03, 15.07], [0.13, -1.7, 16.99], [0.03, -5.01, 16.43], [-3.94, -10.27, 6.86], [-3.97, -6.64, 7.05], [-5.93, -7.44, 8.86], [-5.9, -10.44, 8.93], [-3.94, -9.99, 10.91], [-3.93, -6.84, 10.94], [-5.92, -7.47, 12.92], [-5.9, -10.51, 13.0], [-3.94, -10.01, 15.17], [-3.99, -6.79, 14.98], [-6.1, -7.46, 16.81], [-6.64, -10.39, 17.05], [-5.92, -4.52, 6.86], [-5.95, -0.89, 7.05], [-7.92, -1.68, 8.86], [-7.89, -4.68, 8.93], [-5.92, -4.23, 10.91], [-5.91, -1.08, 10.94], [-7.93, -1.59, 12.9], [-7.93, -4.76, 12.88], [-5.88, -4.21, 14.82], [-5.9, -0.98, 14.94], [-7.77, -1.91, 16.97], [-7.11, -4.72, 17.19], [-5.79, -10.27, 33.62], [-7.7, -8.95, 33.38], [-9.74, -0.89, 32.41], [-7.81, -10.98, 31.94], [2.31, -9.67, 30.52], [-6.25, -9.95, 30.1], [-7.17, -0.6, 30.05], [-9.6, -1.04, 29.81], [-9.18, -7.82, 28.92], [3.59, -10.62, 28.64], [-7.87, -0.14, 27.73], [-10.31, -0.58, 27.5], [-7.27, -2.72, 27.46], [-7.89, -8.79, 27.06], [2.22, -7.45, 25.66], [-7.69, -0.29, 25.15], [2.11, -9.49, 24.28], [-7.8, -2.33, 23.77], [-9.61, -1.02, 22.37], [1.71, -7.07, 21.93], [-7.16, -9.22, 21.98], [2.3, -9.67, 21.69], [-5.22, -10.67, 20.82], [-8.24, -1.95, 20.55], [-7.82, -8.99, 19.65], [1.64, -9.24, 19.22], [-7.19, -11.36, 19.23], [-7.88, -0.04, 18.99], [0.16, -1.63, 33.62], [-1.75, -0.31, 33.38], [0.17, -3.77, 32.41], [-1.86, -2.35, 31.94], [-3.64, -1.04, 30.52], [-0.3, -1.32, 30.1], [-9.15, -3.48, 30.05], [0.31, -3.92, 29.81], [0.74, -10.7, 28.92], [-2.36, -1.99, 28.64], [-9.86, -3.02, 27.73], [-0.4, -3.46, 27.5], [-9.25, -5.6, 27.46], [-1.94, -0.15, 27.06], [0.24, -10.33, 25.66], [-9.67, -3.17, 25.15], [-3.84, -0.86, 24.28], [-9.78, -5.21, 23.77], [0.33, -3.89, 22.31], [-0.27, -9.9, 21.97], [-1.15, -0.6, 22.0], [-3.57, -1.05, 21.79], [-11.14, -2.03, 20.72], [1.63, -4.9, 20.49], [-1.79, -0.1, 19.68], [-4.25, -0.68, 19.49], [-1.4, -2.67, 19.24], [-9.77, -3.06, 18.91], [-1.83, -4.51, 33.62], [-3.73, -3.19, 33.38], [-1.81, -6.65, 32.41], [-3.85, -5.23, 31.94], [-5.62, -3.91, 30.52], [-2.28, -4.2, 30.1], [0.76, -6.36, 30.05], [-1.67, -6.8, 29.81], [-5.21, -2.07, 28.92], [-4.34, -4.86, 28.64], [0.06, -5.89, 27.73], [-2.38, -6.34, 27.5], [0.67, -8.47, 27.46], [-3.92, -3.03, 27.06], [-5.71, -1.69, 25.66], [0.24, -6.05, 25.15], [-5.82, -3.73, 24.28], [0.13, -8.09, 23.77], [-1.59, -6.78, 22.27], [-6.23, -1.34, 22.03], [-3.17, -3.5, 22.02], [-5.64, -3.92, 21.73], [-1.22, -4.92, 20.7], [-0.27, -7.68, 20.4], [-3.92, -3.21, 19.72], [-6.33, -3.42, 19.26], [-3.24, -5.58, 19.24], [0.07, -5.72, 18.76], [-3.81, -7.39, 33.62], [-5.71, -6.07, 33.38], [-3.79, -9.53, 32.41], [-5.83, -8.11, 31.94], [-7.61, -6.79, 30.52], [-4.26, -7.07, 30.1], [-1.22, -9.24, 30.05], [-3.65, -9.67, 29.81], [-7.19, -4.94, 28.92], [-6.33, -7.74, 28.64], [-1.93, -8.77, 27.73], [-4.36, -9.22, 27.5], [-1.32, -11.35, 27.46], [-5.91, -5.91, 27.06], [-7.69, -4.57, 25.66], [-1.74, -8.93, 25.15], [-7.8, -6.61, 24.28], [-1.85, -10.96, 23.77], [-3.64, -9.59, 22.38], [-8.23, -4.18, 21.96], [-5.14, -6.37, 22.0], [-7.58, -6.78, 21.7], [-3.16, -7.82, 20.69], [-2.33, -10.72, 20.63], [-5.68, -5.79, 19.7], [-8.09, -6.45, 19.27], [-5.23, -8.45, 19.31], [-1.79, -9.06, 18.96]], "largest_force_eV_per_A": 0.055}, "run_times": ["structure search with the learned potential PET-MAD and D3 (184 atoms): 415 s on 16 vCPUs (AMD EPYC).", "r²SCAN+rVV10 relaxation of a slab in our DFT code, 5 runs (72 to 184 atoms): 115 to 1,205 s each on 16 vCPUs (AMD EPYC).", "r²SCAN+rVV10 single point of a slab in our DFT code, 2 runs (184 atoms): 336 to 452 s each on 60 vCPUs (AMD EPYC).", "r²SCAN+rVV10 single point of a slab in our DFT code, 3 runs (72 to 112 atoms): 114 to 246 s each on 16 vCPUs (AMD EPYC, Intel Xeon)."]}